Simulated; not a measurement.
{"formula": "Mn2GaO4", "space_group": "P4_122", "property": "effective masses", "method": {"name": "r²SCAN+U without spin–orbit coupling or phonons, as the bare bands' conductivity masses, averaged over each edge's carriers at 300 K", "program": "The DFT code and BoltzTraP2 26.3.1"}, "notes": ["A carrier's mass is the harmonic mean over directions.", "The distance to the next band is the least at one k-point, among the states within 0.1 eV of the edge.", "The moments are held in their order, which a real crystal may have lost at 300 K. Another order, even of nearly the same energy, can halve or double a heavy mass.", "These masses can depend strongly on the U, and with the same U two codes differed by a quarter in one of our tests. Real carriers in such a crystal may hop as small polarons, which are left out.", "The remaining notes are on the crystal's structure and ground state.", "In our tests on oxides, the gap in r²SCAN with a U missed measured ones by 0.5 eV on average, and was about as often too wide as too narrow.", "r²SCAN+U can choose the wrong magnetic order, or give one to a crystal that really has none."], "caution": "Some of these results are doubtful; see the notes after them.", "values": {"electron_mass_mₑ": 3.5, "electron_masses_by_direction_mₑ": {"in the ab plane": 2.7, "along c": 9.6}, "electron_density_of_states_mass_mₑ": 4.1, "effective_density_of_conduction_states_at_300_K_per_cm3": 2.1e+20, "distance_to_the_next_conduction_band_of_its_spin_eV": 0.0, "hole_mass_mₑ": 17, "hole_masses_by_direction_mₑ": {"in the ab plane": 46, "along c": 7.6}, "hole_density_of_states_mass_mₑ": 20, "effective_density_of_valence_states_at_300_K_per_cm3": 2.2e+21, "distance_to_the_next_valence_band_of_its_spin_eV": 0.0}, "structure": {"cell": {"a": 5.871, "c": 8.943}, "sites": [["Mn", "4a", 0, 0.252, 0], ["Mn", "4c", 0.2482, 0.2482, 0.375], ["Ga", "4b", 0.5, 0.2514, 0], ["O", "8d", 0.0348, 0.2484, 0.7539], ["O", "8d", 0.2499, 0.4774, 0.9815]], "relaxed_in": "r²SCAN+U (U = 1.7 eV on Mn)", "starting_structure": "a calculated one from the Alexandria database"}, "ground_state": {"method": "r²SCAN+U", "program": "dft", "energy_above_hull_meV_per_atom": 20, "magnetic_order": "antiferromagnetic"}, "notes_on_the_results": {"notes": ["Two bands of one spin meet at the valence top, to within 5 meV.", "The gap of these bands, 1.44 eV, is well under HSE06's, 2.83, but HSE06 can overstate the gaps of such compounds, so either may be the nearer.", "The magnetic cell is twice as large as the crystal's primitive cell. That folds the bands, so the next band can be the same one, brought from another wavevector.", "The remaining notes are on the crystal's structure and ground state.", "In rougher runs, whose k-points may differ, another magnetic order lies only 2.5 meV per Mn above the one that is given, and has a gap in r²SCAN+U that is about 0.5 eV narrower."], "on_the_method": {"known_error": "We have no test on magnets or on bands as narrow as its electrons' and holes', whose masses depend strongly on the functional and the U, and whose real carriers often hop as small polarons."}}, "run_times": {"this_property": ["r²SCAN+U single point with band energies, 8 runs (56 atoms, 96 k-points, spin-polarised): from 44 s (bands at 1 k-point) to 7.8 min (bands at 160 k-points) on 16 vCPUs (AMD EPYC), summing to 34 min.", "BoltzTraP2, band interpolation and Boltzmann transport (56 atoms, 24 bands, 138 irreducible k-points): 5 s on 4 vCPUs (AMD EPYC).", "Together these used 9.2 vCPU-hours."]}}